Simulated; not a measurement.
{"formula": "YPd2Zn", "space_group": "P6_3/mmc", "property": "optical response and colour of a metal", "method": {"name": "r²SCAN", "program": "dft", "known_error": "In our tests on 21 metals, its reflectance near 633 nm missed the measured one by 4 percentage points in the median, but by 19 to 28 in copper, TiN and AuAl₂, and in an earlier test by 38 in VN."}, "notes": ["The spectrum is that of independent particles, without local fields or spin–orbit coupling. The free electrons' damping isn't calculated, but taken as 0.1 eV. The transitions between bands are smeared by 0.1 eV, and their lifetimes, which would smooth peaks and dips, are left out.", "A reflectance is a flat surface's at normal incidence, and the colour is that of its mirror reflection in daylight. They and ε are means over polarisations. The film is free-standing and has that mean ε, and the sunlight is AM1.5G. The sphere is far smaller than the wavelength, and a value for a range is a mean over photon energy. The dip is the lowest clear local minimum from 390 to 750 nm, and its place is only rough.", "The lowest plasmon is taken as the first energy at which ε₁ rises through zero with an ε₂ under 2, or under 5 if that zero is sharp. The strongest peak of energy loss can lie far higher. Over 8 eV ε₁ often grazes zero, so the plasmon can be many eV wide, and another zero could have counted. Its energy hasn't been tested against measurement."], "structure": {"cell": {"a": 4.364, "c": 8.972}, "sites": [["Y", "2c", "1/3", "2/3", 0.25], ["Pd", "4f", "1/3", "2/3", 0.581], ["Zn", "2a", 0, 0, 0]], "relaxed_in": "r²SCAN", "starting_structure": "a guess, made by putting other elements into another crystal's structure, and relaxing or resizing it with learned potentials"}, "values": {"unscreened_plasma_energy_of_free_electrons_eV": 4.75, "least_unscreened_plasma_energy_over_polarisations_eV": 3.94, "polarisation_of_plasmon_and_onset": "across c", "lowest_plasmon_eV": 9.13, "interband_onset_eV": null, "reflectance_percent": {"450 nm": 43, "550 nm": 45, "633 nm": 56, "650 nm": 59}, "permittivity_at_633_nm": {"ε1": -4.6, "ε2": 8.9}, "dip_in_reflectance": {"wavelength_nm": 490, "reflectance_percent": 40}, "interband_ε2": {"0.5 eV": 74, "0.75 eV": 56, "1 eV": 38, "1.25 eV": 25, "1.5 eV": 14, "2 eV": 8.6, "3 eV": 10, "5 eV": 5.8}, "plasmonic_quality_−ε1/ε2_at_633_nm": 0.52, "colour_CIELAB": {"L*": 74, "a*": 7, "b*": 4, "C*": 9}, "sunlight_absorbed_by_an_opaque_piece_percent": 38, "daylight_through_a_10_nm_film_percent": 44, "width_of_hyperbolic_range_eV": 0.0, "absorption_of_a_small_sphere_in_water_um2_per_um3": {"400 to 700 nm": 24, "700 to 1350 nm": 5.3}, "mean_interband_ε2_from_800_to_2500_nm": 40}, "ground_state": {"method": "r²SCAN", "program": "dft", "energy_above_hull_meV_per_atom": 0, "magnetic_order": "none"}, "notes_on_the_results": {"notes": ["The free electrons' plasma energy is 4.75 eV (5.1 across c and 3.9 along c). The plasmon is given for light polarised across c, where the crystal conducts best. That polarisation's ε₁ first rises through zero at 3.34 eV, but with an ε₂ of 8.4 that is too damped to count as a plasmon. The lowest zero that is sharp, or has little loss, is the plasmon at 9.13 eV.", "Up to 8 eV, the mean ε₂ of the transitions between bands has local peaks of 74 at 0.5 eV and 11 at 2.9 eV. For light polarised across c, the ε₂ of the transitions between bands is already over 1 at 0.3 eV, the lowest energy that is looked at, so no onset is given. A clear window, in which it stays under 1 just above the plasmon, is looked for only where the plasmon lies under 5 eV.", "At 633 nm, by axis, ε is −6.7 + 7.8i across c and −0.50 + 11i along c. Depending on the polarisation, it reflects 61% across c and 45% along c, a contrast of 17 points by the unrounded values.", "The absorption of a small sphere of it in water has no strong, clear peak between 0.5 and 5 eV, but rises to 85 μm² per μm³ by 5 eV. The sphere's plasmon needs ε₁ near −3.5 and a small ε₂.", "From 2.15 eV to 3.34 eV, ε₁ is negative for one polarisation and positive for another, and that is the widest of several such stretches. But to count as hyperbolic it has to be larger in size than ε₂ in both, and no such range is 0.05 eV wide. Within that stretch it comes nearest at 2.33 eV, where ε is −2.9 + 8.9i across c and 2.4 + 7.4i along c."]}, "run_times": {"this_property": ["r²SCAN single point with independent-particle optics (8 atoms, 500 k-points, 74 empty bands): 18 min on 4 vCPUs (AMD EPYC)."]}}